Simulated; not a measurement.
{"formula": "V5Mo2Al", "space_group": "I4/mmm", "property": "Bader charges", "method": {"name": "r²SCAN, with Bader's analysis of the density", "program": "our DFT code", "known_error": "In our tests on over 100 crystals, our DFT code's and VASP's mean charges of an element differed by 0.01 e in the median, and by about 0.3 e at most, in perchlorates, where our DFT code's match a calculation with all the electrons."}, "notes": ["Sites are numbered by element in the order of the structure's list, and are given only where an element's atoms differ by 0.05 e or more.", "A Bader charge is not an oxidation state: in a salt it's usually smaller, and in an alloy it also counts how the atoms share the space.", "Our own script averages the atoms' charges, and gives any maximum of the density on a bond between two like atoms of a non-metal or metalloid to those atoms.", "Electrons between the atoms, as in an electride, count as an atom's unless the density has a maximum there."], "structure": {"cell": {"a": 6.051, "c": 6.108}, "sites": [["V", "2a", 0, 0, 0], ["V", "8f", 0.25, 0.25, 0.25], ["Mo", "4c", 0, 0.5, 0], ["Al", "2b", 0, 0, 0.5]], "relaxed_in": "r²SCAN", "starting_structure": "a calculated one from the Alexandria database"}, "values": {"mean_charges_e": {"V": 0.41, "Mo": -0.92, "Al": -0.19}, "charges_of_unlike_sites_e": {"V1": 0.31, "V2": 0.43}, "mean_basin_volumes_Å3": {"V": 12.0, "Mo": 18.9, "Al": 13.9}}, "ground_state": {"method": "r²SCAN", "program": "our DFT code", "energy_above_hull_meV_per_atom": 40, "magnetic_order": "none"}, "run_times": {"this_property": ["Our DFT code, r²SCAN single point with Bader charges (8 atoms, 768 k-points): 30 s on 4 vCPUs (AMD EPYC)."]}}